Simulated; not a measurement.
{"formula": "SmTe3", "space_group": "Cmcm", "property": "plasma frequency and Fermi velocity", "method": {"name": "r²SCAN+rVV10", "program": "Our DFT code and BoltzTraP2 26.3.1", "known_error": "In our tests on 28 metals, its plasma frequencies missed the measured ones by 13% in the median and were mostly too high, most of all in the magnets Fe and FeSn, at 1.7 and 2.6 times the measured."}, "notes": ["BoltzTraP2 interpolated the bands from 440 irreducible k-points. The sums over the Fermi surface are at 300 K, without spin–orbit coupling. The plasma frequency is Drude's, unscreened. All electrons are taken to have one mean free path λ, which isn't calculated. Correlations that make electrons heavier are left out.", "The remaining notes are on the crystal's structure and ground state.", "Sm is calculated as trivalent, with its 4f electrons held in the core, so their moment and levels are left out. Its PAW file is pslibrary's, regenerated with an added f projector that was set by agreement with VASP.", "The ground state's values with spin–orbit coupling are our DFT code's without it, plus the changes that VASP finds in r²SCAN, since our DFT code can't add it with our PAW files that hold 4f electrons in the core."], "values": {"plasma_frequency_eV": 5.94, "rms_fermi_velocity_1e5_m_per_s": 14.6, "resistivity_times_mean_free_path_1e-16_ohm_m2": 21.0, "lowest_plasma_frequency_eV": 0.58, "highest_plasma_frequency_eV": 7.36, "resistivity_times_mean_free_path_along_best_axis_1e-16_ohm_m2": 13.7, "resistivity_times_mean_free_path_along_worst_axis_1e-16_ohm_m2": null}, "structure": {"cell": {"a": 4.308, "b": 26.011, "c": 4.38}, "sites": [["Sm", "4c", 0, 0.1694, 0.25], ["Te", "4c", 0, 0.2945, 0.25], ["Te", "4c", 0, 0.5719, 0.25], ["Te", "4c", 0, 0.9278, 0.25]], "relaxed_in": "r²SCAN+rVV10", "starting_structure": "a measured one from the Crystallography Open Database"}, "ground_state": {"method": "r²SCAN+rVV10", "program": "our DFT code", "energy_above_hull_meV_per_atom": 0, "magnetic_order_without_4f_moments": "none"}, "notes_on_the_results": {"notes": ["The plasma frequency is 7.36 eV along c, 7.15 along a and 0.58 along b, with a root mean square of 5.94. On their own k-mesh, these sums have 0.19 states per eV and atom at the Fermi level.", "The resistivity times λ is 13.7 × 10⁻¹⁶ Ω m² along c, 14.4 along a and 1800 along b, with a harmonic mean of 21.0. A product of over 999 isn't given as a value, since it is only rough, and the k-mesh's noise can make it far too low."]}, "run_times": {"this_property": ["Our DFT code, r²SCAN+rVV10 single point with band energies, 5 runs (8 atoms, 243 k-points): from 9 s (bands at 85 k-points) to 20 s (bands at 320 k-points) on 16 vCPUs (AMD EPYC), summing to 73 s.", "BoltzTraP2, band interpolation and Boltzmann transport, 3 runs (8 atoms, 7 bands): from 8 s (85 irreducible k-points) to 11 s (440 irreducible k-points) on 4 vCPUs (AMD EPYC), summing to 28 s.", "Together these used 21 vCPU-minutes."]}}